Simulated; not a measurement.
{"formula": "CsPbI3", "space_group": "Pnma", "property": "relaxed structure and ground state", "method": {"name": "vdW-DF2", "program": "VASP 6.6.1", "in_general": "The crystal is relaxed with density functional theory in VASP, a plane-wave PAW code, using vdW-DF2, a nonlocal van der Waals functional, with spin. DFT starts from a learned potential's guess (PET-MAD or PET-OMat) where that lies near the starting structure, and from the starting structure too where the guess goes far. A few collinear magnetic orders are tried wherever a moment survives, and the relaxation keeps the starting symmetry unless such an order lowers it. All this is at 0 K, for perfectly ordered crystals, without zero-point energy, spin–orbit coupling or a Hubbard U. VASP gives the energies, forces and stresses, and our own optimiser moves the atoms and the cell, with the stress corrected for the finite cutoff.", "caveats": ["Spin–orbit coupling, which is left out, may narrow this gap. In our tests on 186 insulators with lead, pooled over methods from PBE and r²SCAN to hybrids and G₀W₀, it took 0.3 eV off the gap in the median, and up to 1.4.", "Two forms have this group. This is the black perovskite, and the yellow form is calculated apart."]}, "values": {"volume_Å3_per_atom": 51.93, "density_g_per_cm3": 4.61, "formation_energy_eV_per_atom": -1.115, "band_gap_eV": 1.98, "least_direct_gap_eV": 1.98, "magnetic_order": "none"}, "structure": {"cell": {"a": 9.406, "b": 12.837, "c": 8.602}, "sites": [["Cs", "4c", 0.0921, 0.25, 0.4617], ["Pb", "4a", 0, 0, 0], ["I", "4c", 0.4895, 0.25, 0.5976], ["I", "8d", 0.1894, 0.5454, 0.6781]], "relaxed_in": "vdW-DF2", "starting_structure": "a measured one from the Crystallography Open Database", "before_relaxation": {"space_group": "Pnma", "cell": {"a": 8.864, "b": 12.484, "c": 8.578}, "sites": [["Cs", "4c", 0.0616, 0.25, 0.4799], ["Pb", "4a", 0, 0, 0], ["I", "4c", 0.497, 0.25, 0.5646], ["I", "8d", 0.1987, 0.5327, 0.6955]]}}, "measured": ["Measured at 295 K: a = 8.864 Å, b = 12.484 Å and c = 8.578 Å (Straus et al., Journal of the American Chemical Society, 2019; COD 4127359). The relaxed volume is 9.4% larger. In the measured cell, the relaxed fractional coordinates put the farthest atom 0.31 Å from its measured place."], "notes_on_the_results": {"notes": ["Relaxed CsPbI₃: space group Pnma, 20 atoms in the primitive cell, 51.93 Å³ per atom, 4.61 g/cm³", "Neighbours: Cs has 8 I at 3.91 to 4.32 Å [1 more I at 4.91 Å]. Pb has 6 I (2 at 3.32, 2 at 3.34 and 2 at 3.35 Å) [PbI₆ octahedron, angles 87 to 93°]. I1 has 2 Pb at 3.32 Å (150° apart) and 2 Cs at 3.91 and 3.92 Å. I2 has 2 Pb at 3.34 and 3.35 Å (144° apart) and 3 Cs (1 at 3.92, 1 at 4.13 and 1 at 4.32 Å).", "DFT ends in this structure both from the starting structure and from a learned potential's guess.", "Formation energy: −1.115 eV per atom, from bcc Cs (space group Im-3m), fcc Pb (space group Fm-3m) and solid I₂ (space group Cmce).", "Magnetism: no moments survive from a start with parallel spins.", "Band gap (vdW-DF2): 1.98 eV, direct, at Γ. Spin–orbit coupling, which is left out, may narrow this gap. In our tests on 186 insulators with lead, pooled over methods from PBE and r²SCAN to hybrids and G₀W₀, it took 0.3 eV off the gap in the median, and up to 1.4."]}, "run_times": {"this_calculation": ["VASP, vdW-DF2 single point, 2 runs (20 atoms, 8 k-points, spin-polarised, light settings): 3.6 to 5.7 min each on 32 vCPUs (AMD EPYC).", "The learned potential PET-OMat, finite-difference Hessian to precondition DFT's relaxation, 3 runs (20 atoms): 8 s each on 4 vCPUs (Intel Xeon), summing to 24 s.", "VASP, vdW-DF2 relaxation, 3 runs (20 atoms): from 5.3 min (24 k-points, 3 steps) to 7.9 min (8 k-points, 7 steps) on 32 vCPUs, summing to 20 min.", "VASP, vdW-DF2 single point with band energies (20 atoms, 12 k-points, bands at 51 k-points): 6.7 min on 32 vCPUs (Intel Xeon).", "Together these used 19 vCPU-hours."]}}